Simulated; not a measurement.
{"formula": "MnF2", "space_group": "P4_2/mnm", "property": "the elastic constants, and the bulk, shear and Young's moduli", "method": {"name": "small strains, starting from the crystal as relaxed in PBE+D3", "program": "our DFT code", "run_in": "PBE+D3", "as_run": ["Our DFT code strained the relaxed crystal, in PBE+D3."], "in_general": "The cell is strained slightly along each independent direction, its atoms are relaxed, and the elastic constants are read from the stresses, in the ground state's own method and magnetic order. The moduli are Hill's means for a dense polycrystal at 0 K. They say how a perfect crystal gives at first, and nothing of when it yields or breaks. Our DFT code, VASP or ABINIT gives the forces and stresses, and our own scripts fit the constants to them. Outside our DFT code they also relax the atoms, and they correct VASP's stress for its cutoff."}, "notes": ["Our DFT code strained the relaxed crystal, in PBE+D3."], "caution": "Some of these results are doubtful; see the notes after them.", "structure": {"cell": {"a": 4.89, "c": 3.312}, "sites": [["Mn", "2a", 0, 0, 0], ["F", "4f", 0.303, 0.303, 0]], "relaxed_in": "PBE+D3", "starting_structure": "a measured one from the Crystallography Open Database"}, "values": {"bulk_modulus_in_GPa": 90, "shear_modulus_in_GPa": 27, "Young's_modulus_in_GPa": 73}, "notes_on_the_results": {"notes": ["Elastic constants in GPa (atoms relaxed under strains of about 1%, x along a and y in the plane of a and b): C₁₁ = 101, C₁₂ = 82.8, C₁₃ = 73.4, C₃₃ = 154, C₄₄ = 25.8, C₆₆ = 66.1.", "A polycrystal, by Hill's mean: bulk modulus 89.5 GPa, shear modulus 26.7 GPa, Young's modulus 72.9 GPa, Poisson's ratio 0.36. The crystal is so anisotropic that the mean is only a rough guide, since Reuss's and Voigt's bounds put the shear modulus between 21.4 and 32.0 GPa."], "on_the_method": {"caveats": ["D3's coefficients change steeply with this crystal's size, which may have given it a false cell, energy, modulus or magnetic order."]}}, "run_times": {"this_calculation": ["Our DFT code, PBE+D3 relaxation in a fixed cell for the elastic constants, 2 runs (6 atoms, 216 k-points, spin-polarised): 9 s (3 steps) and 12 s (5 steps) on 16 vCPUs (Intel Xeon).", "Our DFT code, PBE+D3 relaxation in a fixed cell for the elastic constants, 3 runs (6 atoms, 216 k-points, spin-polarised): from 6 s (1 step) to 34 s (4 steps) on 4 vCPUs (Intel Xeon), summing to 55 s.", "Together these used 9.3 vCPU-minutes."]}}